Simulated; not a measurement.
{"formula": "Cu3MnSe4", "space_group": "P-43m", "property": "electric field gradients and quadrupole couplings", "method": {"name": "r²SCAN", "program": "dft", "known_error": "In our tests on 74 crystals, none a known magnet or with a U, 83 quadrupole couplings lay typically 10% from the measured ones, but small ones can be far off, and in four salts with nearly degenerate d orbitals Fe's Mössbauer splittings were mostly 1.6 to 3 times too large."}, "notes": ["The gradients are for atoms at rest. Vzz is the tensor's principal value of largest size. A coupling is the size of eQVzz/h, for the isotope's tabulated quadrupole moment Q (Stone, IAEA, INDC(NDS)-0833, 2021).", "The gradients are those of the magnetic state, whose order, uneven filling of the orbitals or slight distortion can give a site a gradient or an asymmetry that the structure's symmetry forbids. Where it makes a site's atoms differ, the largest is given. An NQR line leaves out the hyperfine field of that order, which would split it.", "The remaining notes are on the crystal's structure and ground state.", "Without a U, r²SCAN can turn an insulating sulfide or selenide with moments into a metal, as r²SCAN did GaV₄S₈ in our tests, though most such metals had no gap in HSE06 either.", "r²SCAN can give a metal moments that are too large, or that the real one lacks, and can choose the wrong order."], "caution": "Some of these results are doubtful; see the notes after them.", "values": {"sites": {"Cu": {"Vzz_1e21_V_per_m2": -1.44, "asymmetry": 0.0, "Vzz_axis": "along ⟨100⟩", "isotope": "63Cu", "quadrupole_coupling_size_MHz": 7.68, "highest_NQR_line_MHz": 3.84}, "Mn": {"Vzz_1e21_V_per_m2": 0.0}, "Se": {"Vzz_1e21_V_per_m2": 4.97, "asymmetry": 0.0}}}, "structure": {"cell": {"a": 5.583}, "sites": [["Cu", "3c", 0, 0.5, 0.5], ["Mn", "1b", 0.5, 0.5, 0.5], ["Se", "4e", 0.2554, 0.2554, 0.2554]], "relaxed_in": "r²SCAN", "starting_structure": "a calculated one, made by putting other elements into a structure from the Materials Project or the Crystallography Open Database and relaxing it with the learned potential PET-OMat"}, "ground_state": {"method": "r²SCAN", "program": "dft", "energy_above_hull_meV_per_atom": 32, "magnetic_order": "ferromagnetic", "kind_of_order_is_decided_in_this_method": false}, "notes_on_the_results": {"notes": ["Among the atoms of Cu, Vzz lies along 3 different directions.", "By Löwdin's projections, Cu's d orbitals hold 9.69 electrons, and dxy + dx²−y² − (dxz + dyz)/2 − dz² is +0.01, with z along the axis of Vzz. These counts move charge from anions to cations, so they compare only between sites with like neighbours, and to about 0.03 electron. A positive imbalance makes Vzz more positive, but uneven p orbitals, which aren't counted, often outweigh it.", "At Se, a coarser mesh of k-points may change the gradient by up to a quarter, or by 0.04 × 10²¹ V/m² where it is small.", "The remaining notes are on the crystal's structure and ground state.", "The magnetic order is undecided, since the lowest states are too close to rank with confidence."]}, "run_times": {"this_property": ["r²SCAN single point with electric field gradients, 2 runs (8 atoms, spin-polarised): 86 s (1,024 k-points) and 2.5 min (2,916 k-points) on 16 vCPUs (AMD EPYC).", "r²SCAN single point (8 atoms, 500 k-points, spin-polarised): 1.9 min on 4 vCPUs (AMD EPYC).", "Together these used 71 vCPU-minutes."]}}